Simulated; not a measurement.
{"formula": "Sr2IrAuC", "space_group": "P4/mmm", "property": "Mössbauer parameters", "of": {"nucleus": "193Ir"}, "method": {"name": "r²SCAN", "program": "dft", "known_error": "These runs use's own PAW data, which differ from the ground state's."}, "notes": ["Spin–orbit coupling is left out, which can move the gradients at and beside Ir and Au. In our tests it moved some heavy elements' by next to nothing, and Bi's in Bi₂Se₃ by over half."], "structure": {"cell": {"a": 5.488, "c": 3.836}, "sites": [["Sr", "2e", 0, 0.5, 0.5], ["Ir", "1a", 0, 0, 0], ["Au", "1c", 0.5, 0.5, 0], ["C", "1b", 0, 0, 0.5]], "relaxed_in": "r²SCAN", "starting_structure": "a calculated one from the Alexandria database"}, "values": {"sites": {"Ir": {"isomer_shift_mm_per_s": 1.87, "quadrupole_splitting_mm_per_s": -14.34, "Vzz_1e21_V_per_m2": -93.0, "asymmetry": 0, "Vzz_axis": "along c (towards a neighbouring C)"}}}, "ground_state": {"method": "r²SCAN", "program": "dft", "energy_above_hull_meV_per_atom": 25, "magnetic_order": "none"}, "notes_on_the_results": {"notes": ["The parameters are for atoms at rest. Velocities are for the γ ray of 73 keV. The splitting has the sign of eQVzz, for the ground level's tabulated quadrupole moment Q of +751 mb (Stone, IAEA, INDC(NDS)-0833, 2021).", "By Löwdin's projections in the DFT code, Ir's d orbitals hold 7.83 electrons, and dxy + dx²−y² − (dxz + dyz)/2 − dz² is +0.79, with z along the axis of Vzz. These counts move charge from anions to cations, so they compare only between sites with like neighbours, and to about 0.03 electron. A positive imbalance makes Vzz more positive, but uneven p orbitals, which aren't counted, often outweigh it.", "The isomer shift is against Ir metal, from the density at the nucleus by a straight line that is fitted to the measured shifts of 7 sites. So few sites make the known error itself unsure, and five of them are complex ions, which we calculated in salts of our own choice."]}, "run_times": {"this_property": ["r²SCAN single point with electric field gradients (5 atoms, 3,388 k-points): 44 s on 4 vCPUs (Intel Xeon).", "r²SCAN single point with electric field gradients on a coarser k-mesh as a check (5 atoms, 1,536 k-points): 21 s on 4 vCPUs (Intel Xeon).", "r²SCAN single point (5 atoms, 784 k-points): 14 s on 4 vCPUs (AMD EPYC).", "Together these used 5.3 vCPU-minutes."]}}